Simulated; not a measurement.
{"step": "Al(CH3CH(CH2)CH3)3Cl* + RuCl3* → Al(CH3CH(CH2)CH3)2Cl* + Ru(CH3CH(CH2)CH3)Cl3*", "abbreviations": {"CH3CH(CH2)CH3": "isobutyl, C4H9"}, "face": "RuAl(110)", "about": "Part of a network of reactions for the thermal atomic layer deposition of RuAl on itself. The slab was cut from the crystal at rev-vdW-DF2's lattice (a = 2.993 Å), and is 6.3 Å thick, with its lowest 50% of atoms held and Al and Ru outermost. In rev-vdW-DF2 its surface energy is 42% above that of the lowest face that was tried, (100), at chemical potentials midway between those of the film's equilibria with its two neighbouring solids. In rev-vdW-DF2's tests of this slab with Cl, CO and an adatom, a finer k-mesh than the energies' moved an energy of adsorption by up to 0.007 eV (0.4%), a wider cell (where the site was the same) by 0.01 eV (0.6%), and more held layers by 0.05 eV (2.7%), where the percentages are of those energies' mean size. The clean slab has no moment in rev-vdW-DF2, but r²SCAN+rVV10 has a magnetic state that is 1 meV an atom lower, which isn't used.", "method": "Plane-wave PAW DFT in our DFT code. rev-vdW-DF2 made the structures and vibrations, from starts that learned potentials proposed, and r²SCAN+rVV10, optB88-vdW and RPBE are single points on those structures. optB88-vdW is close kin to rev-vdW-DF2, so their agreement shows little, and RPBE has no dispersion, so it binds large fragments too weakly. A star marks what is adsorbed. Each fragment is alone in its cell on a clean face, where a film that grows is crowded and rough. Energies are electronic, with no zero-point energy unless they say so. The slab is Al56Ru56, with its lowest 56 atoms held, in a cell of 1.77 nm² by 27.5 Å, with a dipole correction. Its k-mesh is 2×2 shifted for structures and 3×3 shifted for energies, which are extrapolated from a Gaussian smearing of 0.2 eV. Each energy had a search for lower electronic states. rev-vdW-DF2's also tested for a magnet, and the other methods have spin only where it found one. Wavenumbers are with the slab held still, so by the reduced mass the stretch of a bond to one of its atoms is too low, by up to about half where that atom is much the lighter. Reactants and products are each at their lowest found, and apart, from runs that aren't among those timed here. Atoms count as bonded within 1.22 times the sum of their covalent radii plus 0.1 Å, and hollows of different stacking aren't told apart.", "search": "The learned potential PET-MAD began 18 scans and 40 guesses with the bonds half made, and refined the lowest, which it also tried at 24 other places. Another learned potential climbed from 32 copies of the lowest tops. DFT tried 3 of the lowest paths, and a lower one may exist. Moves between sites and conformers are taken to be faster than the step. One calculator jumped between all these structures, which is the likely cause of any warning on its trajectory's energy.", "known_errors": ["Against 15 barriers of small molecules on Ru, Rh, Ir and NiAl, derived from measurements (three are those of functionals that match molecular beams, one of them RPBE), the mean absolute error was 0.41 eV (46% of the mean size) in rev-vdW-DF2, 0.50 (55%) in r²SCAN+rVV10, 0.35 (39%) in optB88-vdW and 0.16 (18%) in RPBE. On average rev-vdW-DF2 put the 7 from the gas 0.56 eV (77%) too low, the 5 splittings on the surface 0.29 eV (31%) too low and the 3 recombinations 0.28 eV (22%) too high. In rev-vdW-DF2, 29 differences between them of over 0.2 eV (0.87 on average) were 58% off, and 86% had the right sign. So rev-vdW-DF2 missed our pass mark (0.2 eV and 25%, with differences under 50% off and 85% right in sign). RPBE met it. Trends between faces are barely tested. No measured case had a halogen, a precursor or a large ligand, or was on Mo or a silicide.", "In all 26 whole reactions that were checked against tabulated enthalpies (of metal halides, carbonyls and RuO₄), all four methods put the way from the gaseous precursor to the film too far uphill, by a mean 1.6 to 1.9 eV a molecule (47% to 57% of the mean size). Their spread doesn't show this error, and how it's shared among the steps is unknown.", "A random 162 steps were searched again on PET-MAD alone, about three times as hard and from another seed. In rev-vdW-DF2 its top was over 0.1 eV lower (about 14% of a typical barrier) in 24, and that much higher in 11. Only 10 of the lower ones were converged saddles that lead to the products, and those were at most 0.5 eV lower.", "As a test of the program alone, VASP made r²SCAN+rVV10 single points on the same structures for 1099 steps of smaller fragments without spin. Its barriers differed from our DFT code's by a mean 0.004 eV (0.6% of their mean size), and by at most 0.03."], "outcome": "The top is a saddle that was converged on DFT's forces, with a negative curvature along its mode. DFT relaxations from its two sides gave the structures before and after it. Those could stop at 0.05 eV/Å, so either may be a shelf and no true minimum.", "top_above_the_reactants_eV": {"rev-vdW-DF2": 0.6, "r²SCAN+rVV10": 0.55, "optB88-vdW": 0.55, "RPBE": 0.6, "range": "0.05 eV, 9% of their mean size (0.05 eV without RPBE)"}, "reaction_energy_eV": {"rev-vdW-DF2": -1.8, "r²SCAN+rVV10": -2.02, "optB88-vdW": -1.63, "RPBE": -1.51, "range": "0.51 eV, 29% of their mean size (0.39 eV without RPBE)", "signs": "agree"}, "rates": {"about": "By transition-state theory, at kT/h over the highest in free energy of the top and the two sides, with no tunnelling, diffusion or count of equivalent paths. Where two fragments meet, a constant is per site, and is to be multiplied by both coverages. The adsorbate's atoms vibrate harmonically on a rigid slab, with imaginary modes and those under 50 cm⁻¹ raised to that, which understates the entropy of what is loosely bound.", "°C": [200, 300, 400], "forward": {"rev-vdW-DF2_zero_point_change_to_the_top_eV": 0.03, "rev-vdW-DF2_prefactor_over_the_top_at_300_°C_per_s": "1.7e+12", "log10_rate_constant_per_s": {"rev-vdW-DF2": [5.6, 6.7, 7.5], "r²SCAN+rVV10": [6.1, 7.2, 7.9], "optB88-vdW": [6.0, 7.1, 7.9], "RPBE": [5.5, 6.7, 7.5], "range": [0.6, 0.5, 0.4], "range_without_RPBE": [0.5, 0.5, 0.4]}}, "backward": {"rev-vdW-DF2_zero_point_change_to_the_top_eV": 0.04, "rev-vdW-DF2_prefactor_over_the_top_at_300_°C_per_s": "3.1e+13", "log10_rate_constant_per_s": {"rev-vdW-DF2": [-12.5, -7.9, -4.7], "r²SCAN+rVV10": [-14.3, -9.4, -5.9], "optB88-vdW": [-10.3, -6.1, -3.1], "RPBE": [-9.5, -5.5, -2.6], "range": [4.8, 3.9, 3.3], "range_without_RPBE": [4.0, 3.3, 2.8]}}}, "in_rev-vdW-DF2": {"apart": {"Al(CH3CH(CH2)CH3)3Cl*": "Cl to 1 Ru", "RuCl3*": "Ru to 2 Al and 2 Ru; Cl to 1 Ru; Cl to 2 Ru (×2)", "Al(CH3CH(CH2)CH3)2Cl*": "Al to 1 Al and 2 Ru; C to 1 Ru; H to 1 Ru; Cl to 1 Ru", "Ru(CH3CH(CH2)CH3)Cl3*": "Ru to 1 Al and 2 Ru; C to 1 Ru; H to 1 Ru; Cl to 1 Ru (×3)"}, "along_the_path": {"before": {"eV_against_the_top_on_the_structures_mesh": -0.15, "parting_Al1–C28_Å": 2.06, "forming_C28–Ru42_Å": 3.52, "bonded": "H to 1 Ru; Cl to 1 Al and 1 Ru; Ru to 1 Al and 3 Ru; Cl to 1 Ru (×3)"}, "top": {"eV_against_the_top_on_the_structures_mesh": 0.0, "parting_Al1–C28_Å": 2.25, "forming_C28–Ru42_Å": 2.63, "bonded": "C to 1 Ru; H to 1 Ru (×2); Cl to 1 Al and 1 Ru; Ru to 1 Al and 2 Ru; Cl to 1 Ru (×3)"}, "after": {"eV_against_the_top_on_the_structures_mesh": -0.73, "parting_Al1–C28_Å": 4.42, "forming_C28–Ru42_Å": 2.1, "bonded": "C to 1 Ru; H to 1 Ru; Cl to 1 Ru (×4); Ru to 1 Al and 2 Ru"}}, "at_the_top": {"bonds_to_the_slab_Å": {"C28–Ru(s)": [2.5], "H29–Ru(s)": [1.89], "H34–Ru(s)": [2.01], "Cl41–Ru(s)": [2.62], "Cl41–Al(s)": [2.65], "Ru42–Al(s)": [2.32], "Ru42–Ru(s)": [2.98, 3.06], "Cl43–Ru(s)": [2.42], "Cl44–Ru(s)": [2.36], "Cl45–Ru(s)": [2.41]}, "own_bonds_Å": {"Al1–C2": 1.99, "C2–C5": 1.54, "C5–C7": 1.53, "C5–C11": 1.53, "Al1–C15": 2.01, "C15–C18": 1.54, "C18–C20": 1.53, "C18–C24": 1.53, "Al1–C28": 2.25, "C28–H29": 1.15, "C28–C31": 1.53, "C31–C33": 1.52, "C31–C37": 1.54, "Al1–Cl41": 2.36, "Ru42–Cl43": 2.4, "Ru42–Cl44": 2.37, "Ru42–Cl45": 2.38}, "bader_charge_e": -1.71, "bader_charges_e": {"Al1": 2.21, "C2": -0.66, "C5": 0.09, "C7": 0.03, "C11": 0.02, "C15": -0.66, "C18": 0.09, "C20": 0.02, "C24": -0.01, "C28": -0.61, "C31": 0.09, "C33": 0.01, "C37": 0.02, "Cl41": -0.78, "Ru42": 0.14, "Cl43": -0.46, "Cl44": -0.45, "Cl45": -0.47}, "work_function_eV": {"clean": 4.91, "with_it": 4.68}, "d_band_centre_of_the_bonded_atoms_when_clean_eV": -0.83, "largest_move_of_a_slab_atom_Å": 0.3, "wavenumbers_cm-1": "192i 26 38 44 47 54 63 68 81 85 85 101 112 113 120 124 133 139 152 159 163 178 185 185 193 205 211 222 224 234 237 241 245 247 268 269 274 281 286 295 335 344 375 380 380 411 419 462 480 526 619 636 669 751 773 788 790 808 845 900 901 920 931 938 940 942 949 1001 1009 1037 1052 1061 1081 1127 1145 1146 1160 1165 1169 1177 1188 1198 1281 1285 1292 1295 1298 1304 1306 1310 1346 1351 1358 1363 1364 1387 1390 1395 1415 1423 1432 1436 1439 1441 1444 1446 1450 1454 2348 2598 2629 2772 2855 2873 2876 2892 2914 2921 2925 2926 2931 2932 2932 2965 2982 2987 2991 2991 2992 2996 2997 3001 3008 3010 3046", "structure_Å": "Al1 0.00 0.00 3.88; C2 -1.45 -0.52 5.13; H3 -1.08 -0.34 6.16; H4 -2.30 0.19 5.01; C5 -1.99 -1.96 5.06; H6 -2.25 -2.19 4.00; C7 -3.27 -2.12 5.88; H8 -3.66 -3.15 5.82; H9 -3.07 -1.91 6.95; H10 -4.05 -1.43 5.54; C11 -0.93 -2.97 5.51; H12 -0.01 -2.91 4.90; H13 -0.65 -2.79 6.56; H14 -1.30 -4.00 5.43; C15 1.82 0.06 4.72; H16 1.97 1.09 5.10; H17 1.56 -0.52 5.63; C18 3.18 -0.48 4.24; H19 3.90 -0.30 5.06; C20 3.18 -1.99 3.98; H21 2.57 -2.24 3.10; H22 4.20 -2.35 3.79; H23 2.78 -2.53 4.85; C24 3.78 0.27 3.04; H25 3.17 0.05 2.11; H26 4.82 -0.05 2.86; H27 3.79 1.36 3.18; C28 -0.77 1.72 2.65; H29 -0.21 1.16 1.81; H30 -1.74 1.33 3.04; C31 -0.21 3.03 3.21; H32 -0.69 3.88 2.69; C33 1.29 3.20 3.02; H34 1.61 2.98 1.96; H35 1.61 4.23 3.25; H36 1.88 2.50 3.63; C37 -0.58 3.18 4.70; H38 -1.67 3.09 4.84; H39 -0.27 4.16 5.07; H40 -0.09 2.41 5.32; Cl41 0.05 -1.70 2.25; Ru42 -3.26 2.24 2.01; Cl43 -5.58 2.63 2.47; Cl44 -3.67 -0.04 2.48; Cl45 -3.06 4.57 2.49; Ru(s) -0.99 1.63 0.16; Ru(s) 1.49 3.28 -0.03; Al(s) -1.04 -0.96 -0.05; Ru(s) 1.38 -1.98 0.01; Al(s) -3.42 2.39 -0.30; Ru(s) -3.48 -0.17 0.13; Ru(s) -5.86 3.20 0.13; Ru(s) -3.38 4.96 0.13"}}, "notes": ["Whatever has over nine atoms other than H is in a wider cell than the rest. Each energy is taken against its own cell's clean slab."], "run_times": ["a search for a fragment's poses with the learned potential PET-MAD (153 atoms): 2,086 s on 16 vCPUs (AMD EPYC).", "a search for a step's saddles with the learned potential PET-MAD (157 atoms): 3,736 s on 16 vCPUs (AMD EPYC).", "rev-vdW-DF2 search for a saddle and its ends in our DFT code, with the learned potential PET-MAD choosing the steps, 2 runs (157 atoms): 1,424 to 2,517 s each on 16 vCPUs (AMD EPYC).", "rev-vdW-DF2 relaxation of a slab in our DFT code (112 atoms): 59 s on 16 vCPUs (Intel Xeon).", "rev-vdW-DF2 single point on a slab in our DFT code, with a search for lower electronic states, 3 runs (112 to 157 atoms): 66 to 876 s each on 16 vCPUs (AMD EPYC, Intel Xeon).", "r²SCAN+rVV10 single point on a slab in our DFT code, with a search for lower electronic states, 2 runs (112 to 157 atoms): 235 to 765 s each on 16 vCPUs (AMD EPYC, Intel Xeon).", "optB88-vdW single point on a slab in our DFT code, with a search for lower electronic states, 2 runs (112 to 157 atoms): 145 to 189 s each on 16 vCPUs (Intel Xeon).", "RPBE single point on a slab in our DFT code, with a search for lower electronic states, 2 runs (112 to 157 atoms): 84 to 138 s each on 16 vCPUs (AMD EPYC, Intel Xeon).", "searches for saddles and their ends with a learned potential, and not DFT (157 atoms): 28 s on one shared H100.", "rev-vdW-DF2 force constants of an adsorbate by finite differences in our DFT code, 8 runs (157 atoms): 1,085 to 2,374 s each on 16 vCPUs (AMD EPYC, Intel Xeon)."]}